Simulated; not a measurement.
{"formula": "Y2Ni2Ga", "space_group": "Immm", "property": "surface energy and work function", "of": {"face": "(0 0 1)", "termination": "Y, with Ni2Ga at 1.67 Å beneath it as cut"}, "method": {"name": "r²SCAN on a slab", "program": "dft", "known_error": "In our r²SCAN tests, work functions were 0.2 eV too low on average and up to 0.7 (37 faces of 16 crystals), and five elements' mean surface energies within 21% of measurement; compounds' are untested."}, "notes": ["The slab has no spin, so any moment that Ni would take up at the face is left out.", "The surface stress is rough: in our test on one face of a metal, it went from 0.8 to 1.9 N/m with the mesh and the thickness.", "The cut breaks 18.0 Y–Ga (3.23 Å), 18.0 Y–Ni (2.85 Å) and 18.0 Y–Y (3.48 Å) bonds per nm², for the two new faces together.", "The slab is bare and stoichiometric. A learned potential (PET-OMat) chose its cut and starting positions, from which r²SCAN relaxed it. A reconstruction may have been missed, and no other thickness was tried."], "caution": "The crystal's structure or ground state is in some doubt; see the notes after the results.", "values": {"surface_energy_J_per_m2": 1.22, "work_function_eV": 2.4, "tensile_surface_stress_averaged_over_directions_N_per_m": 3.1, "outer_atoms_move_out_from_slab_middle_A": {"Y": -0.16}}, "structure": {"cell": {"a": 4.169, "b": 5.329, "c": 8.262}, "sites": [["Y", "4i", 0, 0, 0.2982], ["Ni", "4g", 0, 0.2676, 0], ["Ga", "2b", 0, 0.5, 0.5]], "relaxed_in": "r²SCAN", "starting_structure": "a calculated one from the Materials Project", "slab": {"atoms": 20, "thickness_A": 16.5, "surface_cell": {"a": 4.17, "b": 5.33, "gamma": 90.0}}}, "ground_state": {"method": "r²SCAN", "program": "dft", "energy_above_hull_meV_per_atom": 0, "magnetic_order": "none"}, "notes_on_the_results": {"notes": ["The remaining notes are on the crystal's structure and ground state.", "Learned potentials relaxed some other structures of this formula and put them higher, and DFT didn't calculate them, so one may still be lower."]}, "run_times": {"this_property": ["The learned potential PET-OMat, first guess at the structure, which DFT may not use (5 atoms): 7 s on 4 vCPUs (Intel Xeon).", "The learned potential PET-OMat, screening and relaxations of candidate slabs, 3 runs (at most 112 atoms): from 37 s (1 face) to 2.5 min (12 faces) on 16 vCPUs (AMD EPYC), summing to 3.8 min.", "r²SCAN relaxation in a fixed cell, 4 runs (cell with vacuum): from 32 s (20 atoms, 81 k-points, 4 steps) to 68 s (20 atoms, 49 k-points, 5 steps) on 16 vCPUs (AMD EPYC), summing to 3.4 min.", "r²SCAN single point, 5 runs: from 26 s (10 atoms, 1,188 k-points) to 80 s (40 atoms, 66 k-points, cell with vacuum) on 16 vCPUs (AMD EPYC), summing to 3.7 min.", "r²SCAN single point, 3 runs (5 atoms): from 41 s (2,178 k-points) to 75 s (2,288 k-points) on 4 vCPUs (AMD EPYC), summing to 3.1 min.", "Together these used 3.1 vCPU-hours.", "These runs were for 4 cuts of its faces together."]}}